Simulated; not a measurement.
{"formula": "Tl3TmSc2Se6", "space_group": "C2/m", "property": "effective masses", "method": {"name": "r²SCAN+rVV10 without spin–orbit coupling or phonons, as the bare bands' conductivity masses, averaged over each edge's carriers at 300 K", "program": "Our DFT code and BoltzTraP2 26.3.1", "known_error": "We have no test with 4f electrons in the core, and in our tests against HSE06 with spin–orbit coupling, r²SCAN's mean masses were 8% off for the electrons of 12 semiconductors and 13% off for the holes of nine, which were mostly too light."}, "notes": ["A carrier's mass is the harmonic mean over directions.", "The distance to the next band is the least at one k-point, among the states within 0.1 eV of the edge.", "Spin–orbit coupling on its heavy atoms can change the masses markedly.", "Real 4f levels, which are left out, can lie within the gap, and then take the place of a band edge.", "Coordinates of k are in the reciprocal axes of the conventional cell.", "The remaining notes are on the crystal's structure and ground state.", "Tm is calculated as trivalent, with its 4f electrons held in the core, so their moment and levels are left out. Its PAW file is pslibrary's, regenerated with an added f projector that was set by agreement with VASP.", "Tm's empty 4f level may really lie below the conduction band, and narrow the gap.", "Without spin–orbit coupling, a narrow gap in r²SCAN+rVV10 of a compound of Sb, Te, Hg or Tl can be too wide as well as too narrow.", "The ground state's values with spin–orbit coupling are our DFT code's without it, plus the changes that VASP finds in r²SCAN, since our DFT code can't add it with our PAW files that hold 4f electrons in the core."], "caution": "Some of these results are doubtful; see the notes after them.", "values": {"electron_mass_mₑ": 1.1, "electron_masses_by_direction_mₑ": {"along a": 0.81, "along b": 0.83, "normal to the ab plane": 5.3}, "electron_density_of_states_mass_mₑ": 4.4, "effective_density_of_conduction_states_at_300_K_per_cm3": 2.3e+20, "conduction_bottom_at": "zone-boundary point k = (0, 1, 0.5)", "distance_to_the_next_conduction_band_eV": 0.01, "hole_mass_mₑ": 0.27, "hole_masses_by_direction_mₑ": {"normal to the ab plane": 0.14, "along a": 0.5, "along b": 0.51}, "hole_density_of_states_mass_mₑ": 0.32, "effective_density_of_valence_states_at_300_K_per_cm3": 4.5e+18, "valence_top_at": "zone-boundary point k = (0, 0, 0.5)", "distance_to_the_next_valence_band_eV": 0.96}, "structure": {"cell": {"a": 6.894, "b": 11.935, "c": 8.013, "beta": 106.66}, "sites": [["Tl", "2a", 0, 0, 0], ["Tl", "4g", 0, 0.3362, 0], ["Tm", "2d", 0, 0.5, 0.5], ["Sc", "4h", 0, 0.1668, 0.5], ["Se", "4i", 0.2234, 0, 0.6964], ["Se", "8j", 0.2374, 0.3289, 0.699]], "relaxed_in": "r²SCAN+rVV10", "starting_structure": "a calculated one from the Alexandria database"}, "ground_state": {"method": "r²SCAN+rVV10", "program": "our DFT code", "energy_above_hull_meV_per_atom": 3, "magnetic_order_without_4f_moments": "none"}, "notes_on_the_results": {"notes": ["HSE06 puts the conduction bottom at zone-boundary point k = (0, 1, 0), so the electrons' masses may differ from these."]}, "run_times": {"this_property": ["Our DFT code, r²SCAN+rVV10 single point with band energies, 6 runs (12 atoms, 30 k-points): from 9 s (bands at 55 k-points) to 40 s (bands at 282 k-points) on 16 vCPUs (Intel Xeon), summing to 2.6 min.", "BoltzTraP2, band interpolation and Boltzmann transport (12 atoms, 6 bands, 638 irreducible k-points): 34 s on 4 vCPUs (Intel Xeon).", "Together these used 45 vCPU-minutes."]}}